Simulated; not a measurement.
{"formula": "YCo2Ge2", "space_group": "I4/mmm", "property": "shifts of the vibrations at Γ with pressure", "method": {"name": "harmonic modes at Γ, from force constants by displacements in r²SCAN, in cells with 2% less and more volume, with the shape and atoms relaxed, in the same magnetic order", "program": "The DFT code, with our own scripts for the modes and their slopes", "known_error": "In our only test on a metal, Sb, the slope was nearly twice the measured one, while in 14 insulators without moments, half of 62 measured slopes, all under 10 cm⁻¹ per GPa, were met within 0.4."}, "notes": ["A Grüneisen parameter is −d ln ν/d ln V, and a slope is that times the frequency over the bulk modulus, both at zero pressure and 0 K.", "In our tests, two codes' Grüneisen parameters differed by up to 0.15 for lines above 170 cm⁻¹, and mostly by up to 0.4 for those from 90 to 150, and none under 90 was compared. For a line near 90 cm⁻¹ that pressure softens fast, they were −5.9 and −4.4.", "In our tests on 20 non-magnetic metals in r²SCAN, 1.5 times the k-points along each axis changed the highest line's Grüneisen parameter by 3% or less in 18, and by 10 and 14% in the other two.", "The magnetic order lowers the symmetry, and so splits some lines. Their means are given.", "The k-points can move a metal's low modes far: in our tests a denser mesh raised one by half in one metal, and made a large imaginary one real in another.", "The remaining notes are on the crystal's structure and ground state.", "r²SCAN can give a metal moments that are too large, or that the real one lacks, and can choose the wrong order."], "caution": "Some of these results are doubtful; see the notes after them.", "values": {"highest_mode_slope_cm-1_per_GPa": 4.0, "highest_mode_gruneisen_parameter": 1.66, "least_gruneisen_parameter_of_modes_from_50_cm-1": 1.4, "modes": [{"frequency_cm-1": 136, "symmetry": "A2u", "allowed_in": "infrared", "gruneisen_parameter": 2.6, "slope_cm-1_per_GPa": 2.9, "kinetic_energy_and_motion": "Y 75%"}, {"frequency_cm-1": 140, "symmetry": "Eg", "allowed_in": "Raman", "gruneisen_parameter": 1.4, "slope_cm-1_per_GPa": 1.6, "kinetic_energy_and_motion": "Ge 63%, Co 37%"}, {"frequency_cm-1": 151, "symmetry": "Eu", "allowed_in": "infrared", "gruneisen_parameter": 2.2, "slope_cm-1_per_GPa": 2.7, "kinetic_energy_and_motion": "Y 74%, Co 18%"}, {"frequency_cm-1": 205, "symmetry": "B1g", "allowed_in": "Raman", "gruneisen_parameter": 1.69, "slope_cm-1_per_GPa": 2.8, "kinetic_energy_and_motion": "Co 100%"}, {"frequency_cm-1": 242, "symmetry": "A1g", "allowed_in": "Raman", "gruneisen_parameter": 2.24, "slope_cm-1_per_GPa": 4.5, "kinetic_energy_and_motion": "Ge 100%"}, {"frequency_cm-1": 257, "symmetry": "A2u", "allowed_in": "infrared", "gruneisen_parameter": 1.48, "slope_cm-1_per_GPa": 3.1, "kinetic_energy_and_motion": "Co 56%, Ge 44%; stretches Co–Ge"}, {"frequency_cm-1": 281, "symmetry": "Eu", "allowed_in": "infrared", "gruneisen_parameter": 1.41, "slope_cm-1_per_GPa": 3.3, "kinetic_energy_and_motion": "Ge 50%, Co 49%; stretches Co–Ge"}, {"frequency_cm-1": 296, "symmetry": "Eg", "allowed_in": "Raman", "gruneisen_parameter": 1.66, "slope_cm-1_per_GPa": 4.0, "kinetic_energy_and_motion": "Co 63%, Ge 37%; stretches Co–Ge"}], "bulk_modulus_GPa": 122, "percent_change_of_axes_for_1_percent_of_volume": {"a": 0.36, "c": 0.28}}, "structure": {"cell": {"a": 4.003, "c": 9.853}, "sites": [["Y", "2a", 0, 0, 0], ["Co", "4d", 0, 0.5, 0.25], ["Ge", "4e", 0, 0, 0.3694]], "relaxed_in": "r²SCAN", "starting_structure": "a calculated one from the Materials Project"}, "ground_state": {"method": "r²SCAN", "program": "dft", "energy_above_hull_meV_per_atom": 0, "magnetic_order": "antiferromagnetic"}, "notes_on_the_results": {"notes": ["If it's really a metal, free electrons largely hide the infrared lines.", "A separate calculation of its harmonic spectrum, by frozen waves, found no imaginary mode at its own wavevectors.", "The remaining notes are on the crystal's structure and ground state.", "In its magnetic order, a distortion strains the crystal by up to 1.1%, which is averaged out in the structure that is given."]}, "run_times": {"this_property": ["r²SCAN relaxation in a fixed cell, 6 runs (10 atoms, 560 k-points, spin-polarised): from 19 s (1 step) to 36 s (3 steps) on 16 vCPUs (AMD EPYC), summing to 2.8 min.", "r²SCAN finite-difference Γ-point phonons with their ground state, 3 runs (10 atoms, 560 k-points, spin-polarised): 14 to 17 min each on 16 vCPUs (AMD EPYC), summing to 46 min.", "Together these used 13 vCPU-hours."]}}